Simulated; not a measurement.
{"property": "binding of a point defect to a dislocation", "host": "SiC", "host_structure": "4H", "dislocation": "basal 90° Shockley partial", "burgers_vector": "1/3⟨1-100⟩, 1.78 Å long", "line": "⟨11-20⟩", "glide_plane": "(0001)", "core": "Si core", "form": "glide set, with the single-period reconstruction, which in r²SCAN lies 0.08 eV/Å above the lowest form found", "defect": "interstitial H", "series": ["Interstitials at the basal 90° Shockley partial (Si core; single period) in 4H-SiC, by defect", "Interstitial H at the dislocations of 4H-SiC, by dislocation"], "definition": "The defect's energy in the perfect crystal less that at its best place found at the core, each over the same cell without it, so that a positive value means attraction. The defect is defined by the atoms added and removed, and may take any shape. The main value has the Fermi level at the middle of each method's own gap, and on each side the charge that HSE06 makes stable there, among those found. The cores' own bands keep their filling.", "cell": "A periodic cell of 896 atoms, 12.3 Å long along the line, has two straight dislocations of opposite sign, joined by a ribbon of single Shockley stacking fault. Each lies 19 Å from the nearest other, and the cell was strained to cancel its mean stress, except along the line. The two cores are chemically unlike. One dislocation takes the defect.", "method": "Plane-wave PAW DFT in our DFT code, at 0 K, with no vibrations or spin–orbit coupling. Every run has a cutoff of 330 eV (the middle of its fade, and below the program's default for many elements) and Gaussian smearing of 0.01 eV. r²SCAN relaxed the structures, at its own lattice. The values in HSE06 and a dielectric-dependent r²SCAN hybrid (15.1% exact exchange, which is 1/ε∞ in r²SCAN) are single points on those. Each supercell's energy follows our DFT code's search for lower electronic states, magnetic ones included. The reference is a perfect supercell of 896 atoms with the same length along the line. Forces are under 0.02 eV/Å, at the k-point (¼, ¼, ¼). Charged cells have Kumagai and Oba's correction, with r²SCAN's static permittivity (a mean of 10.0), and the two cells are aligned by the potential at the atoms farthest from the cores. A charge counts only where our own test finds its carriers bound to the defect, and not spread through the cell or along a core. A carrier that only a hybrid's own relaxation would trap is missed.", "search": "At the core the learned potential PET-MAD made 96 relaxations, from unlike hollows and other places and from random leaps. At each charge of the main search another learned potential relaxed 76 starts. DFT relaxed 37 structures: the lowest of those, and at other charges its own lowest and some with a bond opened. The perfect crystal was searched likewise, with 19 in DFT.", "known_errors": "This kind of calculation missed its small check against measurements. In Si, r²SCAN binds neutral O 44% and neutral B 90% more strongly than measured, and neutral Au 53% more weakly, though measurements average over sites. A weaker check of sites, mostly against images of nitride alloys, passed with 9 of 10: in eight cases in GaN, AlN and diamond (four from one experiment) r²SCAN puts the solute on the observed side of the core, as its size alone would, and in GaN it picks the dislocation that gathers more Al, but not the one that gathers more Mg. Binding energies in other hosts, and the charge levels, are unchecked. In 15 repeats, a cell with 1.8 times the atoms changed r²SCAN's binding by 0.025 eV (3%) on average, and by up to 0.08 eV (20%) for a charged dopant in GaAs. In 5, a longer line changed it by 0.016 eV (1%) on average. In 29 random cases, two searches from different seeds, one twice as wide and neither with exchanges of atoms, gave main values within 0.05 eV in 25. For a vacancy and an interstitial in SiC they differed by 0.6 and 0.7 eV (19 and 66%). In 6 cases the energy at some charge differed by over 0.1 eV, so the other charges and the levels are less sure. On 67 bindings in 14 semiconductors, r²SCAN in VASP differed by 0.024 eV (2%) on average, and at most by 0.18 eV (43%), for Cu in InP. That leaves out five in which VASP ended in another spin state, and those in which it gave no value. In 58 tests of r²SCAN, PBEsol and RPBE on small cells, these settings gave forces within 0.5% of those at 600 eV with the default cores.", "doubts": ["Some of these results are doubtful; see the notes after them."], "charge": {"at_the_core": 1, "in_the_perfect_crystal": 1}, "binding_energy_eV": {"r²SCAN": 1.52, "HSE06": 1.42, "dielectric-dependent r²SCAN hybrid": 1.54}, "by_charge": {"+3": {"r²SCAN at the core": "2 Si at 1.49–1.57 Å, 0.0 μB, but not stable while the clean core is neutral, so the core itself may hold these carriers", "r²SCAN in the perfect crystal": "leaves holes in a band"}, "+2": {"r²SCAN at the core": "2 Si at 1.49–1.57 Å, 1.0 μB, but not stable while the clean core is neutral, so the core itself may hold these carriers", "r²SCAN in the perfect crystal": "not calculated"}, "+1": {"r²SCAN at the core": "2 Si at 1.48–1.58 Å, 0.0 μB", "r²SCAN in the perfect crystal": "1 C at 1.11 Å, 0.0 μB", "binding_eV": {"r²SCAN": 1.52, "HSE06": 1.42}}, "0": {"r²SCAN at the core": "1 Si at 1.45 Å, 1.0 μB", "r²SCAN in the perfect crystal": "3 Si + 6 C at 1.89–2.26 Å, 1.0 μB", "binding_eV": {"r²SCAN": 1.99}}, "−1": {"r²SCAN at the core": "1 Si at 1.45 Å, 0.0 μB", "r²SCAN in the perfect crystal": "4 Si at 1.78–1.81 Å, 0.0 μB", "binding_eV": {"r²SCAN": 1.21, "HSE06": 1.14}}, "−2": {"r²SCAN at the core": "1 Si at 1.59 Å, 1.0 μB, but not stable while the clean core is neutral, so the core itself may hold these carriers", "r²SCAN in the perfect crystal": "not calculated"}, "−3": {"r²SCAN at the core": "1 Si at 1.61 Å, 0.0 μB, but not stable while the clean core is neutral, so the core itself may hold these carriers", "r²SCAN in the perfect crystal": "leaves electrons in a band"}}, "charge_levels": {"about": "Transitions between the charges that count, in eV above the perfect crystal's valence edge, so with no shallow, hydrogen-like ones. HSE06 has only the charges that r²SCAN makes stable, or nearly so, in or near its gap, at the core or in the crystal. The core's are given only within the window in which the clean core stays neutral, as judged by the clean array's bands and by opening a bond to trap two carriers.", "r²SCAN": {"crystal's_gap": 2.61, "in_the_perfect_crystal": {"+1/−1": 1.35}, "window": [0.51, 2.07], "at_the_core": {"0/−1": 1.59}, "binding_eV_with_the_Fermi_level_at_the_window's_ends": [1.52, 1.21]}, "HSE06": {"crystal's_gap": 3.14, "in_the_perfect_crystal": {"+1/−1": 1.77}, "window": [0.76, 2.61], "at_the_core": {"0/−1": 1.98}, "binding_eV_with_the_Fermi_level_at_the_window's_ends": [1.42, 1.14]}}, "by_place": {"about": "r²SCAN's binding at each unlike place that it relaxed, with the charge +1 there and in the perfect crystal.", "columns": ["x from the core's middle (Å)", "y", "the clean site's volume (% over the crystal's)", "nearest atoms", "binding (eV)"], "rows": [[2.5, 0.5, 2.8, "2 Si at 1.48–1.58 Å", 1.52], [-0.1, 0.3, 2.7, "2 Si at 1.54–1.55 Å", 1.44], [-2.7, 0.4, 2.5, "2 Si at 1.49–1.58 Å", 1.38], [2.5, 0.5, 2.8, "2 Si at 1.48–1.57 Å", 1.38], [-0.3, -1.9, 6.5, "1 C at 1.12 Å", 1.07], [0.3, -2.1, 8.7, "1 C at 1.11 Å", 0.8], [2.6, -0.6, 1.8, "1 C at 1.10 Å", 0.73]]}, "structures_in_r²SCAN": {"about": "Of the main states. Atoms are given in Å from the guest, with z along the line, and at the core y normal to (0001). The crystal's nearest neighbours are 1.89 Å apart. An interstitial's clean site is the six nearest atoms of the clean cell. A Löwdin charge depends on its basis, and suits only a comparison of the two places.", "clean_core": {"period_ang": 3.08, "in_6.16_ang_of_line": {"rings_of_3_4_5_or_7_atoms": {"5": 2, "7": 6}, "atoms_without_their_four_usual_neighbours": {"Si bonded to 3 C and 1 Si": 4}}, "shortest_and_longest_bonds_ang": {"Si–C": [1.84, 2.02], "Si–Si": [2.39, 2.39]}, "least_and_greatest_bond_angle_deg": [95, 134]}, "at_the_core": {"ang_from_the_core's_middle": 2.5, "side": "the extra half-plane's (compressed)", "clean_site's_Voronoi_volume_percent_over_the_crystal's": 2.8, "electron's_potential_energy_at_the_clean_site_over_the_far_atoms'_eV": 0.15, "nearest_atoms": "2 Si at 1.48–1.58 Å", "host_atoms_that_moved_over_0.3_bonds": 1, "Lowdin_charge_e": -0.13, "moment_added_to_the_cell_muB": 0.0, "charge_correction_eV": 0.07, "atoms": ["H 0.00 0.00 0.00", "Si 1.44 0.27 -0.26", "Si -1.14 0.30 1.05", "C -1.94 -0.52 -0.39", "C 2.07 -0.52 1.25", "C 1.37 2.09 -0.29", "C -0.58 -0.51 2.58", "C 1.90 -0.51 -1.85", "Si -1.65 0.26 -2.12", "C -1.25 2.10 1.22", "Si -1.40 -2.36 -0.30", "C 0.57 -2.90 -0.27", "Si 1.20 0.12 2.75", "Si 0.52 2.70 1.25", "C -1.27 2.07 -1.85", "Si 1.65 -2.41 1.25", "Si 0.48 2.66 -1.85"]}, "in_the_perfect_crystal": {"nearest_atoms": "1 C at 1.11 Å", "host_atoms_that_moved_over_0.3_bonds": 0, "Lowdin_charge_e": 0.27, "moment_added_to_the_cell_muB": 0.0, "charge_correction_eV": 0.07, "atoms": ["H 0.00 0.00 0.00", "C 1.11 0.10 0.00", "Si 0.25 0.82 -1.66", "Si 0.25 0.82 1.67", "C -1.51 0.15 -1.54", "C -1.51 0.15 1.55", "Si 1.17 -1.84 0.00", "Si -2.42 0.78 0.00", "Si -1.52 -1.76 -1.54", "Si -1.52 -1.76 1.55", "C 0.26 -2.39 -1.54", "C 0.26 -2.39 1.54", "Si 2.94 0.79 0.00", "C 0.26 2.67 -1.54", "C 0.26 2.67 1.55", "C 1.16 0.14 -3.11", "C 1.16 0.14 3.11", "Si -0.64 3.29 0.00", "C -2.40 -2.38 0.00"]}}, "notes_on_the_results": {"doubts": ["With the guest taken out again, the dislocation relaxed up to 0.33 eV below the clean cell in r²SCAN. In every method such a fall is taken off the binding of each state whose core has changed in that way, which for the main one is 0.33 eV in r²SCAN, 0.34 eV in HSE06 and 0.36 eV in the dielectric-dependent r²SCAN hybrid. A state that is only about halfway there is unsure by the whole fall, and a level includes any difference between its two charges' falls."]}, "run_times": ["r²SCAN relaxation of the host alone in the dipole's cell, with a search for lower electronic states, in our DFT code (896 atoms): 529 s on 32 vCPUs (AMD EPYC).", "a search of a defect's sites and shapes, with the learned potential PET-MAD, 2 runs (896 atoms): 576 to 767 s each on 16 vCPUs (AMD EPYC).", "r²SCAN relaxation of the defect in the dipole's cell, with a search for lower electronic states, in our DFT code, 37 runs (897 atoms): 34 to 231 s each on one H100.", "relaxations with a learned potential, and not DFT, 12 runs (897 atoms): 14 to 45 s each on one shared H100.", "r²SCAN relaxation of the host after the guest has left, in the dipole's cell, with a search for lower electronic states, in our DFT code, 9 runs (896 atoms): 34 to 52 s each on one H100.", "HSE06 single point of the defect in the dipole's cell, with a search for lower electronic states, in our DFT code, 7 runs (897 atoms): 61 to 70 s each on one H100.", "HSE06 single point of the host alone in the dipole's cell, with a search for lower electronic states, in our DFT code (896 atoms): 61 s on one H200.", "HSE06 single point of the host after the guest has left, in the dipole's cell, with a search for lower electronic states, in our DFT code (896 atoms): 62 s on one H100.", "r²SCAN relaxation of carriers that the clean core traps, in the dipole's cell, with a search for lower electronic states, in our DFT code, 2 runs (896 atoms): 951 to 1,239 s each on 32 vCPUs (AMD EPYC).", "HSE06 single point of carriers that the clean core traps, in the dipole's cell, with a search for lower electronic states, in our DFT code (896 atoms): 58 s on one H100.", "dielectric-dependent r²SCAN hybrid single point of the defect in the dipole's cell, with a search for lower electronic states, in our DFT code (897 atoms): 86 s on one H100.", "dielectric-dependent r²SCAN hybrid single point of the host alone in the dipole's cell, with a search for lower electronic states, in our DFT code (896 atoms): 83 s on one H100.", "dielectric-dependent r²SCAN hybrid single point of the host after the guest has left, in the dipole's cell, with a search for lower electronic states, in our DFT code (896 atoms): 91 s on one H100.", "r²SCAN relaxation of the host alone in the perfect supercell, with a search for lower electronic states, in our DFT code (896 atoms): 455 s on 32 vCPUs (AMD EPYC).", "r²SCAN relaxation of the defect in the perfect supercell, with a search for lower electronic states, in our DFT code, 18 runs (897 atoms): 597 to 2,371 s each on 32 vCPUs (AMD EPYC, Intel Xeon).", "r²SCAN relaxation of the defect in the perfect supercell, with a search for lower electronic states, in our DFT code (897 atoms): 49 s on one H100.", "HSE06 single point of the defect in the perfect supercell, with a search for lower electronic states, in our DFT code, 2 runs (897 atoms): 56 to 58 s each on one H200.", "HSE06 single point of the host alone in the perfect supercell, with a search for lower electronic states, in our DFT code (896 atoms): 61 s on one H200.", "dielectric-dependent r²SCAN hybrid single point of the defect in the perfect supercell, with a search for lower electronic states, in our DFT code (897 atoms): 80 s on one H200.", "dielectric-dependent r²SCAN hybrid single point of the host alone in the perfect supercell, with a search for lower electronic states, in our DFT code (896 atoms): 88 s on one H100."]}